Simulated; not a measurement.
{"formula": "SrSnS2", "space_group": "Cm", "property": "electronic permittivity and Born charges", "method": {"name": "HSE06 perturbation theory, with the ions held, on the structure from r²SCAN+rVV10", "program": "dft", "known_error": "In our tests of HSE06 on 19 crystals without moments, the electronic permittivity was typically 2% from the measured one, and at worst 35% too low."}, "notes": ["The indices and the reflectance, at normal incidence, hold well below the gap and above the vibrations, and the polarisability is by Clausius and Mossotti's relation. A single permittivity is a mean over directions, and the single index and the reflectance follow from the mean electronic permittivity. The principal indices are listed lowest first, and the birefringence is their spread.", "Tensors have x along a and y in the plane of a and b, and a Born tensor is that of the atom at its site's listed position, with a row for each direction of the field. An element's sites are numbered in the structure's order.", "The values leave out spin–orbit coupling."], "caution": "Some of these results are doubtful; see the notes after them.", "values": {"electronic_permittivity": 9.17, "refractive_index": 3.03, "principal_refractive_indices": [2.776, 2.954, 3.329], "birefringence": 0.553, "reflectance_below_the_gap": 0.254, "electronic_polarisability_Å3_per_formula_unit": 18.3, "electronic_permittivity_tensor": [[8.69, 0, -0.19], [0, 11.1, 0], [-0.19, 0, 7.74]], "born_charges_e": [{"site": "Sr", "mean": 2.48, "tensor": [[2.48, 0, 0.14], [0, 2.29, 0], [0.12, 0, 2.67]]}, {"site": "Sn", "mean": 3.55, "tensor": [[3.52, 0, -0.38], [0, 4.3, 0], [-0.29, 0, 2.82]]}, {"site": "S1", "mean": -3.44, "tensor": [[-3.98, 0, 0.09], [0, -4.61, 0], [0.04, 0, -1.73]]}, {"site": "S2", "mean": -2.59, "tensor": [[-2.02, 0, 0.15], [0, -1.98, 0], [0.13, 0, -3.77]]}]}, "structure": {"cell": {"a": 5.958, "b": 5.909, "c": 5.965, "beta": 95.07}, "sites": [["Sr", "2a", 0, 0, 0], ["Sn", "2a", 0.517, 0, 0.4958], ["S", "2a", 0.0749, 0, 0.5029], ["S", "2a", 0.5035, 0, 0.06]], "relaxed_in": "r²SCAN+rVV10", "starting_structure": "a calculated one from the Alexandria database"}, "ground_state": {"method": "r²SCAN+rVV10", "program": "dft", "energy_above_hull_meV_per_atom": 30, "magnetic_order": "none"}, "notes_on_the_results": {"notes": ["Those differ slightly, which adds to the error of any difference between the runs, and can by itself fail a check.", "The field's first k-mesh was too coarse, so HSE06's response is from a finer one.", "Where the gap without exact exchange is narrow or closed, as it is here, HSE06's electronic permittivity can be far off.", "The structure's stability wasn't tested in HSE06. In r²SCAN+rVV10 a vibration at Γ is imaginary, at 44i cm⁻¹.", "The remaining notes are on the crystal's structure and ground state.", "The crystal lies 30 meV per atom above another structure of this formula, one built by analogy with a form of BaSnS₂, in space group P2_1/c.", "At its size, the gap in r²SCAN+rVV10 is typically 20 to 40% too narrow, by our tests, and can be under half the real one."]}, "run_times": {"this_property": ["HSE06 single point (4 atoms, 72 k-points): 6 s on 16 vCPUs (AMD EPYC).", "HSE06 DFPT permittivity and Born charges with their ground state (4 atoms, 72 k-points): 25 min on 16 vCPUs (AMD EPYC).", "r²SCAN DFPT permittivity and Born charges with their ground state (4 atoms, 72 k-points): 74 s on 4 vCPUs (Intel Xeon).", "r²SCAN DFPT permittivity and Born charges with their ground state (4 atoms, 405 k-points, further k-points of its own for the field's response): 19 s on 16 vCPUs (AMD EPYC).", "HSE06 DFPT permittivity and Born charges with their ground state (4 atoms, 324 k-points, further k-points of its own for the field's response): 4.1 min on 32 vCPUs (Intel Xeon).", "Together these used 9.1 vCPU-hours."]}}